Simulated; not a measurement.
{"property": "how strain changes a hop's barrier", "host": "zinc-blende CdTe", "formula": "CdTe", "defect": "an interstitial Cl", "symbol": "Cl_i", "method": "Plane-wave PAW DFT, in a supercell of 256 sites with one k-point away from Γ, Gaussian smearing of 0.01 eV and no symmetry, at 0 K and without vibrations, dispersion or spin–orbit coupling. The starts are the lowest form and the highest saddle of the lowest path for long-range travel that a search with elastic bands had found in r²SCAN, without strain and with an older build. r²SCAN relaxed the atoms to 0.005 eV/Å without strain, and to 0.01 at each strain of the series. The saddle, to twice those forces, came from a minimum-mode search that tested its curvature and order once but not its ends, and was mostly followed by relaxations across that mode and our own Newton steps along it. HSE06 and PBEsol each moved the atoms again, without strain. Each method has its own lattice and elastic constants, and its cutoff's middle is 450 eV in r²SCAN, 390 eV in HSE06 and 390 eV in PBEsol. Each relaxed cell was searched for lower electronic states. A strained one starts from the unstrained structure and magnetic order, so another form may come lower under strain. Dipoles come from the stress less the perfect supercell's, averaged over the defect's own symmetry. Charged formation energies have Kumagai and Oba's correction, with r²SCAN's static permittivity and its slope in the strain. Their dipoles take the band edge's own slope, in place of the program's estimated offset. A barrier is a plain difference of energies.", "known_error": "This kind missed its check against measurements. The main methods missed five measured migration volumes, all small, by 93% of their mean size on average. Only one was in a host with a gap, germanium, where r²SCAN has the right sign but over twice the size. No saddle's anisotropy was checked. A migration volume can depend on the supercell's size, mostly in oxides and Ge. In r²SCAN a larger supercell changed 13 of 77 migration volumes by over 10% and 0.5 Å³, with a median of 19% among those. Ten of them were among the 32 in oxides, and two among the five in Ge.", "definitions": "Strain and stress are positive in tension. The conventional cell's a lies along x and its b in the plane of x and y, and tensors are listed as xx, yy, zz, yz, xz and xy. The elastic dipole is minus the formation energy's slope in the strain, with the atoms' chemical potentials fixed. The relaxation volume is that energy's slope in the pressure, where 1 Å³ is 6.24 meV/GPa. It's the crystal's change of volume at a fixed number of sites. An atom's listed neighbours are only its nearest, and may leave out bonds that are over about a tenth longer. A charged defect's values depend on where its electrons go, and have the Fermi level tied to the valence band's top unless they name the conduction band. Where a strain splits either edge, dipoles and slopes take its mean. The barrier is the saddle's energy over the lowest form's, which needn't lie beside it, and leaves out the defect's formation. The migration dipole is the saddle's less the mean over the lowest form's orientations, and a positive migration volume means that pressure raises the barrier. Under biaxial strain the crystal is a film on the named plane with a free face, and under uniaxial stress a bar along the named direction with free sides, both by linear elasticity. Slopes are for the printed orientation under each equivalent plane or direction. The series takes at each sign the one that lowers the energy most, as if the defect could turn, and does so for the form and the saddle separately, so it gives the easiest copy of this hop, which needn't be enough for long-range travel. The barrier's slopes hold only while a strain splits the lowest form's orientations by less than kT.", "notes": ["This charge needn't be the stable one at a given Fermi level.", "The test that the saddle is of first order didn't settle."], "host_crystal": {"space_group": "F-43m", "a_b_c_Å": {"r²SCAN": [6.557, 6.557, 6.557], "HSE06": [6.564, 6.564, 6.564], "PBEsol": [6.489, 6.489, 6.489]}, "volume_per_atom_Å3": {"r²SCAN": 35.25, "HSE06": 35.35, "PBEsol": 34.16}, "bulk_modulus_GPa": {"r²SCAN": 40, "HSE06": 40, "PBEsol": 41}, "elastic_constants_in_r²SCAN_GPa": {"C11": 52, "C12": 35, "C44": 20}, "band_gap_eV": {"r²SCAN": 1.17, "HSE06": 1.5, "PBEsol": 0.65}, "gap_under_pressure_meV_per_GPa": {"r²SCAN": 79.7, "HSE06": 86.0, "PBEsol": 70.5}}, "lowest_form": {"charge": -1, "net_spin_μB": 0, "structure_in_r²SCAN": {"point_group_within_0.04_Å": "-43m", "in_words": "One Cl lies between the sites, with 4 Cd at 2.73 Å.", "nearest_atoms_Å": ["Cl 0.00 0.00 0.00", "Cd 1.57 -1.58 1.57", "Cd -1.57 1.57 1.58", "Cd -1.58 -1.57 -1.58", "Cd 1.58 1.57 -1.57"]}, "Bader_charges_and_volumes_in_r²SCAN": "Cl -0.72 e and 23.8 Å³; the perfect host's Cd +0.62 e and 24.9 Å³; the perfect host's Te -0.62 e and 45.6 Å³", "elastic_dipole_eV": {"r²SCAN": [5.1, 5.1, 5.1, 0.0, 0.0, 0.0], "HSE06": [4.9, 4.9, 4.9, 0.0, 0.0, 0.0], "PBEsol": [4.7, 4.7, 4.7, 0.0, 0.0, 0.0]}, "relaxation_volume_Å3": {"r²SCAN": 20.1, "HSE06": 19.8, "PBEsol": 18.1}, "relaxation_volume_with_the_Fermi_level_at_the_conduction_band_Å3": {"r²SCAN": 7.4, "HSE06": 6.1, "PBEsol": 6.8}}, "saddle": {"charge": -1, "net_spin_μB": 0, "structure_in_r²SCAN": {"point_group_within_0.04_Å": "mm2", "in_words": "One Cl lies between the sites, with 1 Cd at 2.78 Å, 4 Cd at 3.11 Å and 4 Te at 3.17 to 3.22 Å. The host's other largest moves are Te by 0.47 Å, Te by 0.47 Å, Cd by 0.39 Å and Cd by 0.39 Å.", "nearest_atoms_Å": ["Cl 0.00 0.00 0.00", "Cd 0.00 0.00 -2.78", "Cd 0.05 -3.10 0.20", "Cd 3.10 -0.05 0.20", "Cd -3.10 0.05 0.20", "Cd -0.05 3.10 0.20", "Te -1.92 1.92 -1.64", "Te 1.92 -1.92 -1.64", "Te -1.78 -1.77 2.02", "Te 1.77 1.78 2.02", "Cd 3.52 -3.52 -3.22", "Cd -3.52 3.52 -3.22"]}, "Bader_charges_and_volumes_in_r²SCAN": "Cl -0.77 e and 25.2 Å³", "elastic_dipole_eV": {"r²SCAN": [2.7, 2.7, 2.1, 0.0, 0.0, -2.0], "HSE06": [3.0, 3.0, 2.3, 0.0, 0.0, -2.1], "PBEsol": [2.3, 2.3, 1.9, 0.0, 0.0, -1.6]}, "relaxation_volume_Å3": {"r²SCAN": 9.8, "HSE06": 11.3, "PBEsol": 8.5}, "relaxation_volume_with_the_Fermi_level_at_the_conduction_band_Å3": {"r²SCAN": -2.9, "HSE06": -2.5, "PBEsol": -2.8}}, "hop": {"largest_moves_between_its_ends": "Cl by (3.3, 3.3, 0.0) Å", "barrier_eV": {"r²SCAN": 0.75, "HSE06": 0.75, "PBEsol": 0.63}, "migration_dipole_eV": {"r²SCAN": [-2.4, -2.4, -2.9, 0.0, 0.0, -2.0], "HSE06": [-1.9, -1.9, -2.6, 0.0, 0.0, -2.1], "PBEsol": [-2.3, -2.3, -2.8, 0.0, 0.0, -1.6]}, "migration_volume_Å3": {"r²SCAN": -10.3, "HSE06": -8.6, "PBEsol": -9.5}, "slopes_of_the_barrier": {"meV_per_%_of_biaxial_strain": {"(0 0 1)": {"r²SCAN": 9, "HSE06": 3, "PBEsol": 9}, "(0 1 0), (1 0 0)": {"r²SCAN": 21, "HSE06": 21, "PBEsol": 19}}, "meV_per_%_of_strain_under_uniaxial_stress": {"[1 1 0]": {"r²SCAN": 24, "HSE06": 22, "PBEsol": 21}, "[1 -1 0]": {"r²SCAN": -15, "HSE06": -19, "PBEsol": -11}, "[1 0 -1], [0 1 1], [0 1 -1], [1 0 1]": {"r²SCAN": 11, "HSE06": 10, "PBEsol": 10}}}, "classical_rates_with_an_assumed_prefactor_of_1e13_per_s": {"at_400_°C": {"log10_of_hops_per_s": {"r²SCAN": 7.4, "HSE06": 7.4, "PBEsol": 8.3}, "factor_at_1_GPa_of_pressure": {"r²SCAN": 3.0, "HSE06": 2.5, "PBEsol": 2.8}, "range_of_the_methods_in_decades": 0.9}}}, "agreement_of_the_methods": "Each of the defect's volumes and slopes has 3 methods. Of the 10 that aren't close to zero, they agree on every sign, and their range is a median 16% of the largest size.", "series_in_r²SCAN": {"hydrostatic_pressure": {"volume_change_%": [-1.5, 0.0, 1.5], "pressure_GPa": [0.63, 0.0, -0.58], "lowest_form": {"mean_distance_from_Cl_to_its_4_nearest_Cd_Å": [2.719, 2.729, 2.738]}, "saddle": {"mean_distance_from_Cl_to_its_5_nearest_Cd_Å": [3.017, 3.043, 3.068]}, "barrier_eV": [0.711, 0.753, 0.789]}, "biaxial_strain_on_(0 0 1)_unless_another_is_named": {"strain_%": [-2.0, -1.0, 0.0, 1.0, 2.0], "stress_GPa": [-0.84, -0.41, 0.0, 0.38, 0.74], "volume_change_per_unit_strain": 0.65, "lowest_form": {"mean_distance_from_Cl_to_its_4_nearest_Cd_Å": [2.721, 2.725, 2.729, 2.733, 2.737]}, "saddle": {"plane": ["(0 1 0)", "(0 1 0)", null, "(0 0 1)", "(0 0 1)"], "mean_distance_from_Cl_to_its_5_nearest_Cd_Å": [3.04, 3.041, 3.043, 3.066, 3.095]}, "barrier_eV": [0.676, 0.723, 0.753, 0.752, 0.737]}, "uniaxial_stress_along_[1 1 0]_unless_another_is_named": {"strain_%": [-1.0, 0.0, 1.0], "stress_GPa": [-0.4, 0.0, 0.39], "volume_change_per_unit_strain": 0.33, "lowest_form": {"mean_distance_from_Cl_to_its_4_nearest_Cd_Å": [2.727, 2.729, 2.731]}, "saddle": {"direction": ["[1 1 0]", null, "[1 -1 0]"], "mean_distance_from_Cl_to_its_5_nearest_Cd_Å": [3.027, 3.043, 3.051]}, "barrier_eV": [0.726, 0.753, 0.73]}}, "run_times": ["r²SCAN relaxation and search for lower states of the perfect supercell, in the DFT code (256 atoms): 874 s on 32 vCPUs (Intel Xeon).", "r²SCAN relaxation and search for lower states, in the DFT code (257 atoms): 1,000 s on 32 vCPUs (Intel Xeon Platinum 8488C).", "r²SCAN relaxations and searches for lower states under strain of the perfect supercell, in the DFT code, 5 runs (256 atoms): 649 to 2,309 s each on 32 vCPUs (AMD EPYC, AMD EPYC 9755).", "r²SCAN relaxations and searches for lower states under strain, in the DFT code (257 atoms): 5,137 s on 32 vCPUs (Intel Xeon 6975P-C).", "r²SCAN saddle search and search for lower states, in the DFT code (257 atoms): 4,833 s on 32 vCPUs (AMD EPYC 9755).", "r²SCAN saddle searches and searches for lower states under strain, in the DFT code (257 atoms): 6,751 s on 32 vCPUs (AMD EPYC 9755).", "HSE06 relaxation and search for lower states of the perfect supercell, in the DFT code (256 atoms): 171 s on one H100.", "HSE06 relaxation and search for lower states, in the DFT code (257 atoms): 168 s on one H100.", "HSE06 saddle search and search for lower states, in the DFT code (257 atoms): 178 s on one H100.", "PBEsol relaxation and search for lower states of the perfect supercell, in the DFT code (256 atoms): 576 s on 32 vCPUs (AMD EPYC 9755).", "PBEsol relaxation and search for lower states, in the DFT code (257 atoms): 693 s on 32 vCPUs (AMD EPYC 9755).", "PBEsol saddle search and search for lower states, in the DFT code (257 atoms): 617 s on 32 vCPUs (Intel Xeon 6975P-C)."]}